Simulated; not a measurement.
{"formula": "BaAg2Zn3", "space_group": "C2/m", "property": "electric field gradients and quadrupole couplings", "method": {"name": "r²SCAN", "program": "dft", "known_error": "In our tests on 74 crystals, 83 quadrupole couplings of various elements lay typically 10% from the measured ones, and within 25% four times in five, though small ones can be far off."}, "notes": ["The gradients are for atoms at rest. Vzz is the tensor's principal value of largest size. A coupling is the size of eQVzz/h, for the isotope's tabulated quadrupole moment Q (Stone, IAEA, INDC(NDS)-0833, 2021). A site's number counts its element's sites in the structure's order."], "caution": "Some of these results are doubtful; see the notes after them.", "values": {"sites": {"Ba": {"Vzz_1e21_V_per_m2": -7.12, "asymmetry": 0.02, "isotope": "137Ba", "quadrupole_coupling_size_MHz": 40.6, "highest_NQR_line_MHz": 20.3}, "Ag1": {"Vzz_1e21_V_per_m2": 9.63, "asymmetry": 0.0}, "Ag2": {"Vzz_1e21_V_per_m2": 5.29, "asymmetry": 0.83}, "Zn1": {"Vzz_1e21_V_per_m2": 3.37, "asymmetry": 0.24, "Vzz_axis": "towards a neighbouring Ag", "isotope": "67Zn", "quadrupole_coupling_size_MHz": 9.94, "highest_NQR_line_MHz": 2.95}, "Zn2": {"Vzz_1e21_V_per_m2": 4.2, "asymmetry": 0.94, "Vzz_axis": "at 87° to its shortest bond (to Zn)", "isotope": "67Zn", "quadrupole_coupling_size_MHz": 12.4, "highest_NQR_line_MHz": 3.31}, "Zn3": {"Vzz_1e21_V_per_m2": 4.51, "asymmetry": 0.14, "Vzz_axis": "at 67° to its shortest bond (to Zn)", "isotope": "67Zn", "quadrupole_coupling_size_MHz": 13.3, "highest_NQR_line_MHz": 3.97}}}, "structure": {"cell": {"a": 16.606, "b": 4.493, "c": 7.882, "beta": 114.85}, "sites": [["Ba", "4i", 0.1521, 0, 0.0853], ["Ag", "4i", 0.1693, 0, 0.6239], ["Ag", "4i", 0.4783, 0, 0.8055], ["Zn", "4i", 0.0042, 0, 0.3457], ["Zn", "4i", 0.3076, 0, 0.54], ["Zn", "4i", 0.4135, 0, 0.3679]], "relaxed_in": "r²SCAN", "starting_structure": "a calculated one from the Alexandria database"}, "ground_state": {"method": "r²SCAN", "program": "dft", "energy_above_hull_meV_per_atom": 83, "magnetic_order": "none"}, "notes_on_the_results": {"notes": ["At Ba, Ag1 and Ag2, a coarser mesh of k-points may change the gradient by up to a quarter, or by 0.04 × 10²¹ V/m² where it is small.", "Where the asymmetry is near 1, Vzz's sign and axis say little.", "The remaining notes are on the crystal's structure and ground state.", "Another structure of this formula, one from Alexandria in space group Cmcm, lies 49 meV per atom below the crystal."]}, "run_times": {"this_property": ["r²SCAN single point with electric field gradients, 2 runs (12 atoms): 11 s (384 k-points) and 20 s (768 k-points) on 16 vCPUs (AMD EPYC)."]}}